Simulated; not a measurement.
{"title": "Ligand exchange on a hydrogen-ended face, on Si(100)-(2×1), with one H on each dimer atom: AlH₃(NEtMe₂) binds at Si–H and loses H as H₂", "sort": "ligand exchange on a hydrogen-ended face", "process": "Steps of this sort occur in a precursor's half-cycle of atomic layer deposition. These molecules and this surface are one of many combinations that were calculated for comparison, and need not be a working process.", "equation": "Si–H* + AlH₃(NEtMe₂) → Si–AlH₂(NEtMe₂)* + H₂", "notation": "A star marks what is bound to the surface. NEtMe₂ is ethyldimethylamine.", "surface": "Si(100)-(2×1), with one H on each dimer atom", "molecules": ["AlH₃(NEtMe₂), (ethyldimethylamine)trihydridoaluminium (DMEAA)", "H₂, hydrogen"], "series": [{"series": "on several surfaces: AlH₃(NEtMe₂) binds at X–H and loses H as H₂", "what_changes": "the surface", "here": "Si(100)-(2×1), with one H on each dimer atom"}, {"series": "on Si(100)-(2×1), with one H on each dimer atom: a precursor of Al binds at Si–H and loses H as H₂", "what_changes": "the rest of the precursor", "here": "AlH₃(NEtMe₂)"}], "method": {"slab": "The slab was cut from the bulk crystal, with 7 atomic layers and an H-capped back. The lowest 2 layers and their H are held. The cell has r²SCAN+rVV10's own lattice constants. This is the flat monohydride, whereas a wafer that was last cleaned in HF is rougher and richer in H. For this record DFT relaxed all but the 32 held atoms of the slab's 80 (Si₅₆H₂₄), in a periodic cell of 10.87 by 10.87 Å at 90° (1.18 nm²) that is 30 Å high. Any DFT that went into making the slab beforehand, as for its lattice constants, was done in our DFT code, another plane-wave PAW code.", "dft": "Plane-wave PAW DFT in VASP 6.6.1, with a cutoff of 500 eV, a 2×2 mesh of k-points shifted from Γ by 0.5 and 0.5 of a step, Gaussian smearing of 0.01 eV and a dipole correction. Each gas is one molecule in a box, at the same cutoff. The PAW datasets are VASP's Al, C_GW_new, H_GW, N_GW_new and Si, whose projectors are applied in real space on slabs. Structures were converged on r²SCAN+rVV10's own forces, to 0.03 eV/Å unless a doubt says otherwise, by our optimiser, in which a learned potential only chooses the next point. Each energy is then a single point from a fresh start, with its total moment held at a whole number. Where a closed shell on a slab had orbitals that polarise easily, or a narrow gap, a start with opposed moments was tried too, and a triplet if that won, if the gap was narrow or, in r²SCAN+rVV10, if one atom had filled and empty levels close together. A molecule with a small gap was tried at other total moments. Other methods began from r²SCAN+rVV10's moments, and on a slab kept an open shell's total. The lowest state is given, and that search can miss a lower one. The values in HSE06-D3(BJ), rev-vdW-DF2 and RPBE are such single points on r²SCAN+rVV10's structures, and not those methods' own minima or saddles. RPBE has no dispersion term, so can put a state that dispersion binds, as it does a large adsorbed molecule, far too high. Short launches in RPBE start each run, seed its spins, and print the charges of r²SCAN+rVV10's orbitals, which they then hold still. Their energies and forces, of which VASP can warn, aren't used.", "search": "Paths were searched with the potential PET-MAD (PET-MAD-S 1.6, learned from r²SCAN without spin), with D3(BJ) added. From 2 choices of reacting atoms it relaxed 224 poses with the bonds half made, tried to climb from 32 of them to saddles, and drove the bonds from 20 other starts, and found 52 paths, repeats included. A second learned potential made 175 further searches for saddles and relaxed 200 poses of the adsorbed gas. The path that is given began as the second potential's proposal. 10 of the lowest paths were then tried in DFT. The record gives one that runs downhill from the gas if there is one, and otherwise the lowest, preferring those without side reactions. Each saddle has a negative curvature in DFT, and was followed down on both sides. A lower path, or another reaction altogether, may exist. Any barrier between the gas and the path's start wasn't searched for in DFT.", "clusters": "A value “on a cluster” is the slab's in HSE06-D3(BJ), plus the named method's less HSE06-D3(BJ)'s on C4H24AlNSi4, which is cut from each structure around the reacting atoms, with H on its 8 cut bonds. A gas is its own cluster. Those runs are PySCF's, all-electron and scalar-relativistic (X2C), with density fitting and no counterpoise correction. The functionals are in x2c-TZVPPall with added diffuse functions, and the VV10 and rVV10 terms are evaluated on densities that were converged without them. CCSD(T) is on restricted Hartree–Fock orbitals in x2c-TZVPPall, with a frozen core, and without the empty natural orbitals that MP2 and HSE06 hardly fill. MP2 adds those orbitals and the step to x2c-QZVPPall with diffuse functions, without extrapolating. Whatever the cluster leaves out, such as most of a molecule's binding by dispersion, stays the hybrid's. As a test of the cut, the change from r²SCAN+rVV10 to HSE06-D3(BJ) in the barrier differs by 0.02 eV between cluster and slab, or 2% of that value. In six other cases, ωB97M-V's values on a cluster lay a mean 0.07 eV (6%) from its values on the whole slab in our DFT code, mostly binding more, and 0.19 eV (25%) for one adsorption.", "zero_point_terms": "They are harmonic, from the vibrations of 11 atoms at and around the reacting bonds, with all the others held. Each is for r²SCAN+rVV10's own states, and needn't suit a method whose value is between others. None is given for a value whose free molecule isn't wholly among those atoms. DFT's are from central differences of 0.03 Å, which soften the turning of an X–H, so that a free H₂'s or HF's reads up to about 200i cm⁻¹. "}, "known_errors": ["This sort of step hasn't been checked against measurements. Where 17 of our saddles' energies from the gas were set against experiments, mostly for small molecules on silicon and metals, r²SCAN+rVV10 was off by 0.38 eV on average (70% of their mean size), and too low in 16. On the same structures the error was 0.30 eV (55%) in rev-vdW-DF2, 0.28 eV (51%) in RPBE. These checks, and any counts of repeated searches, are from calculations in our DFT code, another code. On our DFT code's structures for 81 cases, VASP's barriers and energies differed from that code's by a mean 0.016 eV in r²SCAN+rVV10 (1.4% of their mean size), by 0.009 eV or less in HSE06-D3(BJ) and RPBE (under 1%), and by 0.031 eV in rev-vdW-DF2 (3%). In the 38 quickest of 64 cases that were repeated whole, r²SCAN+rVV10's values differed by a median 0.013 eV (1%). But three of those searches ended with another path or site, and had values up to fourfold, or 1.5 eV, apart.", "In 97 random steps of this kind, searched with one potential, a second search with twice the tries found a path more than 0.1 eV lower, or one with no barrier, in 16, where barriers averaged 0.9 eV. Three slower ones hadn't ended, and neither search can find a mechanism that wasn't among its routes.", "In our DFT code, a finer k-mesh moved barriers and reaction energies by under 0.01 eV on average (under 1%), and by 0.17 eV at most.", "Energies are electronic ones, extrapolated to no smearing, with no zero-point, thermal or entropy terms and no spin–orbit coupling. They hold for this slab and coverage, and the slab's size wasn't varied for this case."], "reacting_bonds": {"site_and_mechanism": "at a SiH bonded to three Si, with that group's own hydrogen", "bonds_to_form": ["H79–H83", "Al81–Si55"], "bonds_to_break": ["Si55–H79", "Al81–H83"]}, "outcome": "One saddle was found on the path.", "values": [{"quantity": "barrier", "definition": "The energy of the saddle less that of the path's start.", "eV": {"r²SCAN+rVV10": 1.15, "CCSD(T) on a cluster": 1.48, "HSE06-D3(BJ)": 1.18, "rev-vdW-DF2": 1.13, "RPBE": 1.11, "ωB97M-V on a cluster": 1.49}, "agreement": "The slab's 3 methods with dispersion span 0.05 eV, or 4% of r²SCAN+rVV10's value.", "zero_point_term_to_add_eV": {"r²SCAN+rVV10": -0.02}}, {"quantity": "saddle's energy from the gas", "definition": "The energy of the saddle less that of the reactants apart. It's negative where the saddle lies below the gas's level.", "eV": {"r²SCAN+rVV10": 0.69, "CCSD(T) on a cluster": 0.96, "HSE06-D3(BJ)": 0.61, "rev-vdW-DF2": 0.64, "RPBE": 1.38, "ωB97M-V on a cluster": 0.93}, "agreement": "The slab's 3 methods with dispersion agree on the sign, and span 0.08 eV, or 12% of r²SCAN+rVV10's value. RPBE, without dispersion, has the same sign as r²SCAN+rVV10."}, {"quantity": "reverse barrier", "definition": "The energy of the saddle less that of the path's end.", "eV": {"r²SCAN+rVV10": 1.28, "CCSD(T) on a cluster": 1.57, "HSE06-D3(BJ)": 1.35, "rev-vdW-DF2": 1.32, "RPBE": 1.26, "ωB97M-V on a cluster": 1.49}, "agreement": "The slab's 3 methods with dispersion span 0.07 eV, or 5% of r²SCAN+rVV10's value.", "zero_point_term_to_add_eV": {"r²SCAN+rVV10": 0.08}}, {"quantity": "largest rise", "definition": "Each method's own largest rise from one state to a later one, between the reactants and the products, among the states that it calculated. In r²SCAN+rVV10 it's from the path's start to the saddle.", "eV": {"r²SCAN+rVV10": 1.15, "CCSD(T) on a cluster": 1.48, "HSE06-D3(BJ)": 1.18, "rev-vdW-DF2": 1.13, "RPBE": 1.38, "ωB97M-V on a cluster": 1.49}, "agreement": "The slab's 3 methods with dispersion span 0.05 eV, or 4% of r²SCAN+rVV10's value.", "zero_point_term_to_add_eV": {"r²SCAN+rVV10": -0.02}}, {"quantity": "adsorption energy", "definition": "The energy of the path's start less that of the reactants apart. It's negative where the gas binds, before it reacts. Only places near the reacting sites were searched.", "eV": {"r²SCAN+rVV10": -0.45, "CCSD(T) on a cluster": -0.53, "HSE06-D3(BJ)": -0.58, "rev-vdW-DF2": -0.48, "RPBE": 0.28, "ωB97M-V on a cluster": -0.56}, "agreement": "The slab's 3 methods with dispersion agree on the sign, and span 0.13 eV, or 29% of r²SCAN+rVV10's value. RPBE, without dispersion, has the opposite sign to r²SCAN+rVV10."}, {"quantity": "reaction energy", "definition": "The energy of the products apart less that of the reactants apart. It's negative where the step releases energy. The surface after was relaxed from this path's end, and may not be in its lowest form.", "eV": {"r²SCAN+rVV10": -0.56, "CCSD(T) on a cluster": -0.57, "HSE06-D3(BJ)": -0.69, "rev-vdW-DF2": -0.63, "RPBE": 0.12, "ωB97M-V on a cluster": -0.52}, "agreement": "The slab's 3 methods with dispersion agree on the sign, and span 0.13 eV, or 23% of r²SCAN+rVV10's value. RPBE, without dispersion, has the opposite sign to r²SCAN+rVV10."}, {"quantity": "reaction energy to the lowest product found", "definition": "The same equation's energy, to the lowest product of a separate search over sites and conformers, which a learned potential proposed and DFT relaxed. No path to that product was calculated. This case's series take this value. Its route or site, before it relaxed: at a SiH bonded to three Si, with that group's own hydrogen. In it Si55 is bonded to Si47, Si42, Si54 and Al81; Al81 is bonded to H84, H83, N87 and Si55.", "eV": {"r²SCAN+rVV10": -0.66, "HSE06-D3(BJ)": -0.78, "rev-vdW-DF2": -0.72, "RPBE": 0.02}, "agreement": "The slab's 3 methods with dispersion agree on the sign, and span 0.12 eV, or 18% of r²SCAN+rVV10's value."}, {"quantity": "reaction energy before anything leaves", "definition": "The energy of the path's end less that of the reactants apart.", "eV": {"r²SCAN+rVV10": -0.59, "CCSD(T) on a cluster": -0.62, "HSE06-D3(BJ)": -0.75, "rev-vdW-DF2": -0.67, "RPBE": 0.13, "ωB97M-V on a cluster": -0.56}, "agreement": "The slab's 3 methods with dispersion agree on the sign, and span 0.16 eV, or 27% of r²SCAN+rVV10's value. RPBE, without dispersion, has the opposite sign to r²SCAN+rVV10."}, {"quantity": "desorption energy of what leaves", "definition": "The energy of the products apart less that of the path's end. It includes the surface's relaxation afterwards, and no barrier to it was searched for.", "eV": {"r²SCAN+rVV10": 0.03, "CCSD(T) on a cluster": 0.05, "HSE06-D3(BJ)": 0.05, "rev-vdW-DF2": 0.05, "RPBE": 0.0, "ωB97M-V on a cluster": 0.04}, "agreement": "The slab's 3 methods with dispersion agree on the sign, and span 0.02 eV.", "zero_point_term_to_add_eV": {"r²SCAN+rVV10": -0.02}}], "rate_constants": {"about": "log₁₀ of rates in s⁻¹ over one saddle at one site, by harmonic transition-state theory. Each takes its method's energies, and r²SCAN+rVV10's quantum vibrations of the atoms that the zero-point terms cover, with those under 50 cm⁻¹ raised to that. The spread is that of the methods with dispersion. It isn't the whole error, since tunnelling, other paths, anharmonic motion and the other atoms' entropy are left out. None is given where a barrier is too low for the theory, or from a molecule that the method binds by under 3kT. They haven't been checked against measurements, and aren't rates of growth or etching.", "tables": [{"of": "From the path's start over the saddle. The molecule can desorb instead, so this doesn't rank gases by how readily they react.", "rates": [{"celsius": 100, "log10_per_second": {"r²SCAN+rVV10": -2.5, "CCSD(T) on a cluster": -7.1, "HSE06-D3(BJ)": -3.0, "rev-vdW-DF2": -2.2, "RPBE": null, "ωB97M-V on a cluster": -7.1}, "spread_in_decades": 4.9}, {"celsius": 200, "log10_per_second": {"r²SCAN+rVV10": 0.7, "CCSD(T) on a cluster": -2.8, "HSE06-D3(BJ)": 0.4, "rev-vdW-DF2": 1.0, "RPBE": null, "ωB97M-V on a cluster": -2.9}, "spread_in_decades": 3.9}, {"celsius": 300, "log10_per_second": {"r²SCAN+rVV10": 2.9, "CCSD(T) on a cluster": -0.1, "HSE06-D3(BJ)": 2.5, "rev-vdW-DF2": 3.1, "RPBE": null, "ωB97M-V on a cluster": -0.1}, "spread_in_decades": 3.2}, {"celsius": 400, "log10_per_second": {"r²SCAN+rVV10": 4.4, "CCSD(T) on a cluster": 1.8, "HSE06-D3(BJ)": 4.1, "rev-vdW-DF2": 4.5, "RPBE": null, "ωB97M-V on a cluster": 1.8}, "spread_in_decades": 2.7}]}]}, "notes": ["HSE06-D3(BJ)'s exact exchange is on VASP's coarser grid (PRECFOCK = Fast). "], "states": {"about": "All of these are r²SCAN+rVV10's, unless a key names another method. An atom's number is its place in the cell, and a bonded neighbour is any atom within about 1.3 times the sum of the covalent radii, which at a saddle can be a mere contact. Energies count from the surface before the step, with any arriving gas far away. An imaginary wavenumber is from DFT's curvature along a direction that the optimiser's model gave, so its size is roughly a lower limit. Stiff vibrations are the harmonic ones above 1300 cm⁻¹, of the atoms around the reacting bonds alone. A slab's gap and edges are those of the whole thin slab at its k-points, surface states and underside included, so they aren't the material's own. Those points omit Γ, so they can overstate even the slab's gap, and serve only to compare states. Where a molecule has no bound empty level, its LUMO is a state of its box. The dipole is the whole cell's, and is positive where its positive end is on top. Bader's charges are left out where their basins were doubtful, and on a slab with covalent bonds between like atoms, where their signs can mislead. Hirshfeld's are on another scale, and are usually several times smaller. ", "in_order": [{"state": "the surface before the step", "is": "a minimum", "lengths_Å": {"Si55–H79": 1.49}, "stiff_vibrations_per_cm": [2152, 2159], "bonded_neighbours_Å": {"Si55": "H79 1.49, Si47 2.35, Si42 2.36, Si54 2.41", "H79": "Si55 1.49"}, "hirshfeld_charges_e": {"Si55": 0.07, "H79": -0.07}, "gap_eV": {"r²SCAN+rVV10": 1.69, "HSE06-D3(BJ)": 2.12}, "band_edges_from_the_vacuum_eV": {"r²SCAN+rVV10": {"highest_filled": -5.26, "lowest_empty": -3.56}, "HSE06-D3(BJ)": {"highest_filled": -5.5, "lowest_empty": -3.38}}, "dipole_e_Å": 0.04}, {"state": "the arriving gas", "is": "a molecule of AlC₄H₁₄N", "lengths_Å": {"Al81–H83": 1.6}, "stiff_vibrations_per_cm": [1838, 1841, 1862], "bonded_neighbours_Å": {"Al81": "H84 1.60, H82 1.60, H83 1.60, N87 2.05", "H83": "Al81 1.60"}, "hirshfeld_charges_e": {"Al81": 0.28, "H83": -0.2}, "homo_lumo_gap_eV": {"r²SCAN+rVV10": 5.97, "HSE06-D3(BJ)": 6.22}}, {"state": "the path's start", "is": "a minimum", "energy_eV": -0.45, "lengths_Å": {"H79–H83": 2.56, "Al81–Si55": 3.61, "Si55–H79": 1.49, "Al81–H83": 1.6}, "stiff_vibrations_per_cm": [1789, 1829, 1851, 2137, 2149], "bonded_neighbours_Å": {"Si55": "H79 1.49, Si47 2.35, Si42 2.35, Si54 2.40", "H79": "Si55 1.49", "Al81": "H83 1.60, H82 1.60, H84 1.61, N87 2.05", "H83": "Al81 1.60"}, "hirshfeld_charges_e": {"Si55": 0.09, "H79": -0.07, "Al81": 0.26, "H83": -0.18}, "gap_eV": {"r²SCAN+rVV10": 1.69, "HSE06-D3(BJ)": 2.12}, "dipole_e_Å": 0.59}, {"state": "the saddle", "is": "a saddle", "energy_eV": 0.69, "lengths_Å": {"H79–H83": 0.95, "Al81–Si55": 2.72, "Si55–H79": 2.05, "Al81–H83": 1.79}, "angles_deg": {"Si55–H79–H83": 167, "Al81–H83–H79": 73, "H79–Si55–Al81": 40, "H83–Al81–Si55": 80}, "imaginary_wavenumber_per_cm": 628, "stiff_vibrations_per_cm": [1619, 1861, 1902, 1936, 2132], "bonded_neighbours_Å": {"Si55": "Si47 2.37, Si42 2.37, Si54 2.41, Al81 2.72", "H79": "H83 0.95, Al81 1.76", "Al81": "H82 1.59, H84 1.59, H79 1.76, H83 1.79, N87 2.12, Si55 2.72", "H83": "H79 0.95, Al81 1.79"}, "hirshfeld_charges_e": {"Si55": -0.03, "H79": -0.01, "Al81": 0.29, "H83": -0.04}, "gap_eV": {"r²SCAN+rVV10": 1.69, "HSE06-D3(BJ)": 2.12}, "dipole_e_Å": 1.03}, {"state": "the path's end", "is": "a minimum", "energy_eV": -0.59, "lengths_Å": {"H79–H83": 0.75, "Al81–Si55": 2.47, "Si55–H79": 5.34, "Al81–H83": 5.63}, "stiff_vibrations_per_cm": [1829, 1847, 2138, 4345], "bonded_neighbours_Å": {"Si55": "Si47 2.37, Si42 2.37, Si54 2.41, Al81 2.47", "H79": "H83 0.75", "Al81": "H84 1.60, H82 1.60, N87 2.04, Si55 2.47", "H83": "H79 0.75"}, "hirshfeld_charges_e": {"Si55": -0.06, "H79": 0.0, "Al81": 0.24, "H83": 0.0}, "gap_eV": {"r²SCAN+rVV10": 1.69, "HSE06-D3(BJ)": 2.12}, "dipole_e_Å": 0.82}, {"state": "the surface after the step", "is": "a minimum", "lengths_Å": {"Al81–Si55": 2.47}, "stiff_vibrations_per_cm": [1834, 1848, 2131], "bonded_neighbours_Å": {"Si55": "Si47 2.37, Si42 2.37, Si54 2.41, Al81 2.47", "Al81": "H84 1.60, H82 1.60, N87 2.04, Si55 2.47"}, "hirshfeld_charges_e": {"Si55": -0.06, "Al81": 0.24}, "gap_eV": {"r²SCAN+rVV10": 1.7, "HSE06-D3(BJ)": 2.12}, "band_edges_from_the_vacuum_eV": {"r²SCAN+rVV10": {"highest_filled": -4.05, "lowest_empty": -2.35}, "HSE06-D3(BJ)": {"highest_filled": -4.32, "lowest_empty": -2.19}}, "dipole_e_Å": 0.83}, {"state": "the leaving gas", "is": "a molecule of H₂", "lengths_Å": {"H79–H83": 0.74}, "stiff_vibrations_per_cm": [4375], "bonded_neighbours_Å": {"H79": "H83 0.74", "H83": "H79 0.74"}, "hirshfeld_charges_e": {"H79": 0.0, "H83": 0.0}, "homo_lumo_gap_eV": {"r²SCAN+rVV10": 10.86, "HSE06-D3(BJ)": 11.46}}]}, "structures": {"about": "Positions in Å of the reacting groups and the atoms that hold them, with the vacuum along +z. The slab is periodic in its plane, so two bonded atoms may be printed a cell apart. The minima and saddles are r²SCAN+rVV10's.", "the path's start": "Si42 6.87 9.44 13.75; Si47 9.59 12.15 13.70; Si54 10.38 8.66 14.93; Si55 8.69 10.36 14.92; H79 8.40 10.78 16.33; Al81 6.46 10.93 17.71; H82 7.08 9.52 18.16; H83 7.29 12.24 18.11; H84 5.65 10.96 16.32; C85 4.56 13.48 19.21; C86 3.98 12.15 18.79; N87 4.87 10.97 19.01; C88 4.10 9.74 18.72; C89 5.36 10.92 20.40; H90 3.91 14.27 18.85; H91 5.56 13.63 18.79; H92 4.63 13.57 20.30; H93 3.03 11.96 19.32; H94 3.75 12.16 17.72; H95 4.75 8.87 18.85; H96 3.24 9.67 19.40; H97 3.74 9.77 17.69; H98 5.94 10.00 20.53; H99 4.52 10.92 21.10; H100 6.01 11.77 20.60", "the saddle": "Si42 6.91 9.45 13.72; Si47 9.57 12.12 13.73; Si54 10.35 8.69 14.94; Si55 8.64 10.38 15.04; H79 8.56 11.39 16.82; Al81 7.06 10.55 17.24; H82 7.59 9.17 17.80; H83 8.34 11.74 17.67; H84 5.91 11.15 16.32; C85 6.21 13.54 18.98; C86 5.29 12.34 18.96; N87 5.98 11.02 19.01; C88 4.94 9.97 19.02; C89 6.82 10.89 20.21; H90 5.61 14.44 18.85; H91 6.93 13.51 18.15; H92 6.76 13.64 19.91; H93 4.59 12.39 19.81; H94 4.70 12.34 18.04; H95 5.42 8.99 19.02; H96 4.30 10.07 19.90; H97 4.33 10.06 18.12; H98 7.24 9.88 20.23; H99 6.23 11.06 21.12; H100 7.64 11.60 20.17", "the path's end": "Si42 6.91 9.45 13.71; Si47 9.57 12.14 13.76; Si54 10.34 8.68 14.93; Si55 8.64 10.38 15.04; H79 12.02 8.27 18.59; Al81 7.52 10.30 17.24; H82 7.82 8.86 17.87; H83 12.55 8.52 19.05; H84 6.02 10.87 17.27; C85 8.12 13.63 17.39; C86 7.82 12.86 18.66; N87 8.37 11.47 18.68; C88 7.99 10.86 19.98; C89 9.84 11.46 18.55; H90 7.56 14.57 17.42; H91 7.80 13.08 16.50; H92 9.18 13.88 17.29; H93 8.23 13.39 19.54; H94 6.74 12.76 18.79; H95 8.40 9.85 20.04; H96 8.38 11.47 20.80; H97 6.91 10.81 20.05; H98 10.20 10.43 18.60; H99 10.30 12.04 19.37; H100 10.14 11.89 17.60"}, "run_times": ["search for the step's paths with the learned potential PET-MAD and D3(BJ) (100 atoms): 2,365 s on 16 vCPUs (AMD EPYC).", "first guesses at the step's saddles with the learned potential PET-MAD and D3(BJ) (100 atoms): 345 s on 16 vCPUs (AMD EPYC).", "searches for saddles and their ends with a learned potential, and not DFT, 3 runs (100 atoms): 33 to 127 s each on one shared H100.", "relaxations with a learned potential, and not DFT, 2 runs (98 to 100 atoms): 35 to 44 s each on one shared H100.", "checks of the proposed structures with the learned potential PET-MAD and D3(BJ), 2 runs (100 atoms): 20 to 96 s each on 8 vCPUs (AMD EPYC).", "search for the lowest product with the learned potential PET-MAD and D3(BJ) (100 atoms): 220 s on 16 vCPUs (Intel Xeon).", "single points of a molecule or a capped cluster in HSE06-D3(BJ), ωB97M-V, r²SCAN+rVV10, in a triple-zeta basis, in PySCF, 7 runs (2 to 34 atoms): 4 to 394 s each on 8 vCPUs (AMD EPYC, Intel Xeon).", "CCSD(T) of a molecule or a capped cluster in a triple-zeta basis, with MP2 in a quadruple-zeta one, in PySCF, 3 runs (2 to 20 atoms): 4 to 204 s each on 8 vCPUs (AMD EPYC, Intel Xeon).", "CCSD(T) of a molecule or a capped cluster in a triple-zeta basis, with MP2 in a quadruple-zeta one, in PySCF, 4 runs (32 to 34 atoms): 2,420 to 3,210 s each on 16 vCPUs (AMD EPYC, Intel Xeon)."]}